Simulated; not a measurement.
{"formula": "BaWTeO5F2", "space_group": "P2_1/c", "property": "point defect", "of": {"defect": "N on O's site", "site": ["O", "4e", 0.4083, 0.2495, 0.9852]}, "method": {"name": "r²SCAN supercell at one k-point, searched from several starting structures in PBEsol, corrected for its size, and set against HSE06's band edges", "program": "VASP 6.6.1, with our DFT code for the band edges and the permittivity, and pydefect 0.10.1 for the correction", "known_error": "Twenty-four acceptors' levels were 0.26 eV from measured ones on average, and mostly too deep; formation energies were 0.5 eV off for Schottky and Frenkel pairs, nearly all in halides, and a like calculation of neutral oxygen vacancies was 0.8 eV off."}, "notes": ["The band edges are HSE06's, by our DFT code, 4.5 eV apart. Aligned by the mean electrostatic potential, HSE06's valence-band top lies 0.53 eV below r²SCAN's, and its conduction-band bottom 0.42 eV above r²SCAN's, whose gap is 3.58 eV with the supercell's settings. These values leave out spin–orbit coupling, which narrows the ground state's gap by 0.05 eV. Unless it is said below, a deep level stays put while those edges move, so its depth changes by that edge's shift.", "Only the nearest neighbours are listed, so longer bonds may be left out.", "The remaining notes are on the crystal's structure and ground state.", "In a wide-gap oxide of Ti, V, Nb, Ta, Mo or W, the gap in r²SCAN is typically 0 to 15% below the measured edge of absorption, by our tests."], "caution": "Some of these results are doubtful; see the notes after them.", "values": {"stable_charges": null, "transition_levels": null, "formation_energy_with_fermi_level_at_valence_band_top_eV": null, "formation_energy_with_fermi_level_in_mid_gap_eV": null}, "structure": {"cell": {"a": 5.488, "b": 9.968, "c": 12.33, "beta": 115.14}, "sites": [["Ba", "4e", 0.0793, 0.044, 0.3378], ["W", "4e", 0.3875, 0.2349, 0.641], ["Te", "4e", 0.4287, 0.6114, 0.5714], ["O", "4e", 0.2657, 0.736, 0.7684], ["O", "4e", 0.2885, 0.0984, 0.15], ["O", "4e", 0.2925, 0.1617, 0.7588], ["O", "4e", 0.2897, 0.5147, 0.408], ["O", "4e", 0.4083, 0.2495, 0.9852], ["F", "4e", 0.0002, 0.6715, 0.9718], ["F", "4e", 0.4163, 0.0309, 0.5999]], "relaxed_in": "r²SCAN", "starting_structure": "a measured one from the Crystallography Open Database"}, "ground_state": {"method": "r²SCAN", "program": "our DFT code", "energy_above_hull_meV_per_atom": 0, "magnetic_order": "none"}, "notes_on_the_results": {"notes": ["Charges from +3 to −1 were calculated, in a supercell of 80 atoms whose images lie 11.0 Å apart. There, at one mean-value k-point, away from Γ, VASP relaxed 17 defect structures with PBEsol, and then, with r²SCAN, the best at each charge that the defect held. A relaxation stops, often at its first step in the second functional, once it is predicted to gain under 4 meV more in the first or 8 meV in the second, and that gain is counted. One that runs out of steps may have up to 50 meV left. The size correction (after Kumagai and Oba) uses a static permittivity of 8 to 27 by axis. Of three sites it is on the one that is lowest at a charge of −1, by 0.10 and 0.27 eV in PBEsol. Its other charges were started only there, and on another site its levels may differ. Of the five sites that O has, only three were calculated.", "The defect's levels aren't settled, since at a charge of +3 and +1 a run didn't finish or didn't settle.", "The study goes on without counting those runs of the defect, so none of the numbers below is settled. As the Fermi level rises through the gap, the defect's charge goes from +3 to +2, then 0, then −1. (+3/+2) lies 0.67 eV above the valence-band top and 3.86 eV below the conduction-band bottom. (+2/0) lies 0.87 eV above the valence-band top and 3.66 eV below the conduction-band bottom. It takes more than one electron at once, but there the charge +1 lies 0.04 eV higher, so near that a negative U isn't shown. (0/−1) lies 1.67 eV above the valence-band top and 2.87 eV below the conduction-band bottom. A missing state could only deepen the acceptor level.", "At a charge of −1, it has 1 W at 1.88 Å, 1 Te at 1.91 Å and 1 Ba at 2.79 Å, where O had 1 Te at 1.93 Å, 1 W at 1.98 Å and 1 Ba at 2.83 Å. At a charge of 0, with one unpaired electron and 69% of the atoms' spin on one N, it has 1 Te at 1.99 Å, 1 W at 2.04 Å and 1 Ba at 2.84 Å, where O had 1 Te at 1.93 Å, 1 W at 1.98 Å and 1 Ba at 2.83 Å. At a charge of +2, with one unpaired electron and 74% of the atoms' spin on one N, it has 1 Te at 1.99 Å, 1 W at 2.21 Å and 1 Ba at 2.96 Å, where O had 1 Te at 1.93 Å, 1 W at 1.98 Å and 1 Ba at 2.83 Å, and lies 0.3 Å off the site. At a charge of +3, it has 1 Te at 1.89 Å, 1 W at 2.04 Å and 1 Ba at 2.83 Å, where O had 1 Te at 1.93 Å, 1 W at 1.98 Å and 1 Ba at 2.83 Å.", "Formation energy, not settled: 3.49 eV with the Fermi level in mid-gap (1.67 eV at the valence-band top and 1.22 eV at the conduction-band bottom), under the conditions of growth that favour the defect most, with chemical potentials, counted from the elements at 0 K, of −1.03 eV for N and −1.65 eV for O, in equilibrium with N₂ gas at 1000 K and 1 bar, elemental Te, solid WO₃ from the Materials Project and solid Ba₂WO₃F₄ from the Materials Project.", "At a charge of 0 the defect can capture an electron from the conduction-band bottom, which frees 2.87 eV. Its luminescence isn't settled, since its levels aren't, so these numbers are only for information. The atoms then move, by 4.7 amu^½ Å in mass-weighted distance, and give 1.34 eV to phonons, so the emission peaks at 1.53 eV. Of that relaxation, 0.41 eV is the correction for the cell's size, mostly for the ions' polarisation beyond it. The motion and its forces are only those within the cell. By the forces that set off that motion, the phonons' mean energy is 50 meV, and so the Huang–Rhys factor is 27. That makes the band 0.61 eV wide at half its height in the cold, and 0.71 eV at 300 K. The two states' parabolas cross 0.44 eV up, which is the classical barrier to capture without light. Any error in HSE06's gap passes into these energies.", "At a charge of +3 and +1 at least one starting structure didn't settle, or rearranged the whole cell, and is left out."]}, "run_times": {"this_property": ["Our DFT code, r²SCAN single point (40 atoms, 16 k-points): 24 s on 4 vCPUs (AMD EPYC).", "Our DFT code, HSE06 single point with band energies (40 atoms, 8 k-points, bands at 1 k-point): 5.1 min on 16 vCPUs (AMD EPYC).", "Our DFT code, r²SCAN single point with band energies (40 atoms, 45 k-points, bands at 4 k-points): 18 s on 16 vCPUs (AMD EPYC).", "Our DFT code, r²SCAN DFPT Γ-point phonons, permittivity and Born charges with their ground state (40 atoms, 16 k-points, further k-points of its own for the field's response): 2.2 min on 16 vCPUs (AMD EPYC).", "pydefect, finite-size charge corrections, 18 runs: 2 to 3 s each on 4 vCPUs, summing to 50 s.", "Its runs, timed or not, include those on the perfect crystal, and any on an element, but not those behind its hull of competing phases."]}}